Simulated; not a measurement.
{"formula": "AgCuPd2F8", "space_group": "C2/m", "property": "magnetic ground state among collinear orders", "method": {"name": "r²SCAN+U (U = 3 eV on Cu)", "program": "dft", "known_error": "It can choose the wrong order, or give one to a crystal that really has none, and on three antiferromagnets of divalent Cu in our tests, r²SCAN with a U made the strongest coupling 1.3 to 1.9 times the measured one. Its competing phases and elements may have used one too. Put on one zero, their energies agreed within 0.13 meV per atom in nine of ten, but about one magnetic run in fifty ended in another state."}, "notes": ["The moments are spins alone, and a site's is that within a sphere whose radius is about 0.4 of its atom's shortest bond.", "A label such as F2 counts that element's sites, in the structure's order.", "The polarisation is averaged over about 0.1 eV."], "caution": "Some of these results are doubtful; see the notes after them.", "values": {"magnetic_order": "ferrimagnetic", "kind_of_order_is_decided_in_this_method": false, "net_moment_μB_per_formula_unit": 0.0, "site_moments_μB": {"Ag": -0.15, "Cu": 0.79, "Pd": -0.22, "F2": -0.06}, "spin_polarisation_at_fermi_level_percent": 100, "whole_band_gap_of_the_insulating_spin_eV": 0.71, "list_of_orders": [{"order": "parallel spins on Cu", "energy_meV_per_magnetic_atom": -4.9}, {"order": "parallel spins", "energy_meV_per_magnetic_atom": 0}, {"order": "spins opposed in all of the Cu–Cu pairs at 4.76 Å and none at 7.22 Å", "energy_meV_per_magnetic_atom": 7.1}, {"order": "spins opposed in all of the Cu–Cu pairs at 4.76 Å and all at 7.22 Å", "energy_meV_per_magnetic_atom": 15.3}]}, "structure": {"cell": {"a": 6.843, "b": 6.615, "c": 7.22, "beta": 95.49}, "sites": [["Ag", "2a", 0, 0, 0], ["Cu", "2c", 0, 0, 0.5], ["Pd", "4i", 0.4836, 0, 0.7369], ["F", "4i", 0.2784, 0, 0.5193], ["F", "4i", 0.3242, 0, 0.0442], ["F", "8j", 0.0077, 0.2018, 0.2747]], "relaxed_in": "r²SCAN+U (U = 3 eV on Cu)", "starting_structure": "a calculated one from the Alexandria database"}, "ground_state": {"method": "r²SCAN+U", "program": "dft", "energy_above_hull_meV_per_atom": 72}, "notes_on_the_results": {"notes": ["By their coarse meshes of k-points, the list's energies can be several meV off.", "The magnetic order is undecided, since the lowest states are too close to rank with confidence. The values are for one of them. The sites' moments are cancelled by an opposed spin that is spread over the other atoms and between them.", "This is the lowest state found from 16 collinear starts. The list's distances and energies, per Cu, are from rougher runs with fewer k-points, on the structure relaxed from parallel spins. With the full k-points, and relaxed only where that promised a gain, the best other state whose large spins aren't parallel lies 3.8 meV per Cu higher. The list leaves out further states, from +50 up.", "The electrons with a U may settle in several states, and this is the lowest that a search found in this cell.", "It is a half-metal, with its gap in the spin of the negative moments.", "The crystal comes out as a metal with its U, which suits insulators: a U favours moments, and an order of charges or orbitals that would open a gap can be missed."]}}